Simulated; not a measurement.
{"formula": "Ba3Pt2Sn4", "space_group": "C2/m", "property": "plasma frequency and Fermi velocity", "method": {"name": "r²SCAN", "program": "The DFT code and BoltzTraP2 26.3.1", "known_error": "In our tests on 28 metals, its plasma frequencies missed the measured ones by 13% in the median and were mostly too high, most of all in the magnets Fe and FeSn, at 1.7 and 2.6 times the measured."}, "notes": ["BoltzTraP2 interpolated the bands from 4537 irreducible k-points. The sums over the Fermi surface are at 300 K, without spin–orbit coupling. The plasma frequency is Drude's, unscreened. All electrons are taken to have one mean free path λ, which isn't calculated. Correlations that make electrons heavier are left out."], "values": {"plasma_frequency_eV": 2.96, "rms_fermi_velocity_1e5_m_per_s": 4.79, "resistivity_times_mean_free_path_1e-16_ohm_m2": 31.2, "lowest_plasma_frequency_eV": 0.96, "highest_plasma_frequency_eV": 3.9, "resistivity_times_mean_free_path_along_best_axis_1e-16_ohm_m2": 17.1, "resistivity_times_mean_free_path_along_worst_axis_1e-16_ohm_m2": 181}, "structure": {"cell": {"a": 13.153, "b": 4.589, "c": 9.677, "beta": 97.51}, "sites": [["Ba", "2a", 0, 0, 0], ["Ba", "4i", 0.3292, 0, 0.3466], ["Pt", "4i", 0.392, 0, 0.7216], ["Sn", "4i", 0.0502, 0, 0.3748], ["Sn", "4i", 0.275, 0, 0.9224]], "relaxed_in": "r²SCAN", "starting_structure": "a calculated one from the Alexandria database"}, "ground_state": {"method": "r²SCAN", "program": "dft", "energy_above_hull_meV_per_atom": 53, "magnetic_order": "none"}, "notes_on_the_results": {"notes": ["The plasma frequency is 3.90 eV along b, 3.19 at 21° from [10−1] and 0.96 at 3° from [101], with a root mean square of 2.96. On their own k-mesh, these sums have 0.47 states per eV and atom at the Fermi level.", "The resistivity times λ is 17.1 × 10⁻¹⁶ Ω m² along b, 30.8 at 23° from [10−1] and 181 at 5° from [101], with a harmonic mean of 31.2.", "The remaining notes are on the crystal's structure and ground state.", "Another structure of this formula, one from Alexandria in space group C2/m too but with its atoms arranged differently, lies 7 meV per atom below the crystal."]}, "run_times": {"this_property": ["r²SCAN single point with band energies, 11 runs (9 atoms, 162 k-points): from 12 s (bands at 320 k-points) to 3.0 min (bands at 1,512 k-points) on 16 vCPUs, summing to 9.0 min.", "BoltzTraP2, band interpolation and Boltzmann transport, 4 runs (9 atoms, 5 bands): from 3 s (73 irreducible k-points) to 12 s (1,567 irreducible k-points) on 4 vCPUs (AMD EPYC), summing to 24 s.", "BoltzTraP2, band interpolation and Boltzmann transport (9 atoms, 5 bands, 4,537 irreducible k-points): 43 s on 32 vCPUs (AMD EPYC).", "Together these used 2.8 vCPU-hours."]}}